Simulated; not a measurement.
{"fragment": "CH4", "formula": "CH4", "covered_by": "CH3*, 14 in the cell, or 8.8 a nm²", "face": "MnP-type RhSi(011)", "about": "Part of a network of reactions for the thermal atomic layer deposition of RhSi on itself. The slab was cut from the crystal at rev-vdW-DF2's lattice (a = 5.570, b = 3.107, c = 6.393 Å), and is 7.0 Å thick, with its lowest 50% of atoms held and Si outermost. In rev-vdW-DF2 it had the lowest surface energy of 38 endings of 9 low-index faces that aren't polar, each in its smallest cell, at chemical potentials midway between those of the film's equilibria with its two neighbouring solids. In rev-vdW-DF2's tests of this slab with Cl, CO and an adatom, a finer k-mesh than the energies' moved an energy of adsorption by up to 0.02 eV (1.2%), and more held layers by 0.05 eV (3.8%), where the percentages are of those energies' mean size. The film is taken to be this form of the crystal, though it may grow in another, or be amorphous.", "method": "Plane-wave PAW DFT in our DFT code. rev-vdW-DF2 made the structures and vibrations, from starts that learned potentials proposed, and r²SCAN+rVV10, optB88-vdW and RPBE are single points on those structures. optB88-vdW is close kin to rev-vdW-DF2, so their agreement shows little. RPBE has no dispersion, so it binds large fragments too weakly, to the slab and to each other. A star marks what is adsorbed. Energies are electronic, with no zero-point energy unless they say so. PET-MAD ran with D3 dispersion. The slab is Rh48Si48, with its lowest 48 atoms held, in a cell of 1.58 nm² by 25 Å, with a dipole correction. Its k-mesh is 2×2 shifted for structures and 2×2 shifted for energies, which are extrapolated from a Gaussian smearing of 0.2 eV. Each energy had a search for lower electronic states. rev-vdW-DF2's also tested for a magnet, and the other methods have spin only where it found one. In a bond or a structure the slab's atoms are marked (s) and the layer's (l), and z is from the slab's highest atom under the layer alone. Atoms count as bonded within 1.22 times the sum of their covalent radii plus 0.1 Å, and hollows of different stacking aren't told apart. Wavenumbers are with the slab held still, so by the reduced mass the stretch of a bond to one of its atoms is too low, by up to about half where that atom is much the lighter. The layer is held still too, so the stretch of a heavy atom's bond to one of its light atoms can be several times too low. The layer's copies are spectators, and whatever the equation names is added to them. Every structure has that same count, which stay whole on the slab but are arranged anew, and its energy is taken against the layer alone, as its own search arranged it, which needn't be the lowest way. What is added can squeeze the spectators into the rest of a small cell, which can cost more than on a wide face at this coverage. Only a metal atom that is added, bare or in a complex, may bond to spectators, and not if one of its ligands is their like. Any other bond to one counts as another species, and so as another step. Whether such a layer would form, or last at a process's temperature, isn't tested here.", "the_layer_alone_in_rev-vdW-DF2": {"copies_by_their_bonds": {"C to 1 Si": 8, "C to 1 Rh": 4, "C to 2 Rh; H to 1 Rh": 1, "C to 2 Rh": 1}}, "known_errors": ["Against 9 binding energies of H, O and small molecules on Ru, Rh and Ir, derived from measurements, the mean absolute error was 0.33 eV (29% of the mean size) in rev-vdW-DF2, 0.49 (43%) in r²SCAN+rVV10, 0.33 (29%) in optB88-vdW and 0.29 (25%) in RPBE. In rev-vdW-DF2, all of them were too strong. RPBE's error is mostly that of NH₃ and two alkanes, which it binds too weakly or not at all. In rev-vdW-DF2, 7 differences between them of over 0.2 eV (0.61 on average) were 25% off, and 100% had the right sign. So rev-vdW-DF2 missed our pass mark (0.2 eV and 25%, with differences under 50% off and 85% right in sign). Trends between faces are barely tested. No measured case had a halogen, a precursor or a large ligand, or was on Mo or a compound.", "That check is of clean faces. Among spectators only two values were checked, water's binding among O on Ru and CO's barrier to burning among O on Rh (with 0.44 of a layer, against the measured 0.5), and the mean absolute error was 0.18 eV (20% of the mean size) in rev-vdW-DF2, 0.33 (37%) in r²SCAN+rVV10, 0.18 (21%) in optB88-vdW and 0.27 (30%) in RPBE. These are too few for a pass.", "A lower arrangement may exist. A fragment that is no step's reactant has seldom had such a start.", "Of 161 random states and tops on covered faces, a search twice as long from another seed found one lower by over 0.1 eV for 29 (18%), by 1.12 eV at most, and only a higher one for 25. It found one for 1 of the 2 that had none.", "In 14 random cases with no spin in the narrower cells, VASP's r²SCAN+rVV10 gave the saddles' heights over their two ends within 0.008 eV of this program's on average (1.0% of their mean size), and 0.04 eV at worst."], "search": "The learned potential PET-MAD relaxed 64 starts, and then 32 changes to the lowest. Another learned potential relaxed the lowest again. DFT relaxed 5 of the proposed structures.", "reaction": "CH4(g) → CH4*", "its_energy_eV": {"covered": {"rev-vdW-DF2": -0.13, "r²SCAN+rVV10": -0.14, "optB88-vdW": -0.18, "RPBE": 0.06, "range": "0.24 eV, 188% of their mean size (0.05 eV without RPBE)", "signs": "differ, but only by RPBE's"}, "clean": {"rev-vdW-DF2": -0.15, "r²SCAN+rVV10": -0.18, "optB88-vdW": -0.2, "RPBE": 0.09}}, "rise_from_the_clean_face_eV": {"rev-vdW-DF2": 0.02, "r²SCAN+rVV10": 0.04, "optB88-vdW": 0.01, "RPBE": -0.03, "range": "0.07 eV, of values near zero (0.03 eV without RPBE)", "signs": "too near zero to tell"}, "in_rev-vdW-DF2": {"bonded": "it lies clear of the slab", "bonded_on_the_clean_face": "no bond to the slab", "bonds_to_the_slab_Å": "none, and the nearest contact is 4.72 Å", "own_bonds_Å": {"C1–H2": 1.1, "C1–H3": 1.1, "C1–H4": 1.1, "C1–H5": 1.1}, "bader_charge_e": -0.0, "bader_charges_e": {"C1": 0.0, "H2": 0.0, "H3": -0.0, "H4": -0.0, "H5": -0.0}, "work_function_eV": {"the_layer_alone": 4.27, "with_it": 4.26}, "wavenumbers_cm-1": "34 43 64 74 79 87 1287 1290 1291 1505 1508 2949 3053 3056 3058", "to_the_nearest_spectators_Å": ["H5–H(l) 2.71", "H5–H(l) 2.76", "H3–H(l) 2.77"], "structure_Å": "C1 0.00 0.00 4.57; H2 0.61 -0.13 5.47; H3 0.23 -0.80 3.86; H4 -1.06 -0.04 4.84; H5 0.23 0.97 4.11; H(l) -0.95 0.74 1.68; H(l) 2.39 0.90 2.38; H(l) 1.93 -2.50 2.47"}, "run_times": ["a search for a fragment's layers with the learned potential PET-MAD (176 atoms): 6,219 s on 16 vCPUs (AMD EPYC).", "anneals by molecular dynamics, and relaxations with a learned potential, and not DFT (152 atoms): 90 s on one shared H100.", "relaxations with a learned potential, and not DFT, 2 runs (152 to 157 atoms): 1 to 2 s each on one shared H100.", "rev-vdW-DF2 relaxation of a slab in our DFT code, 10 runs (152 to 157 atoms): 171 to 784 s each on 16 vCPUs (AMD EPYC, Intel Xeon).", "rev-vdW-DF2 single point on a slab in our DFT code, with a search for lower electronic states, 6 runs (152 to 157 atoms): 47 to 453 s each on 16 vCPUs (AMD EPYC, Intel Xeon).", "a search for a fragment's poses with the learned potential PET-MAD (101 atoms): 117 s on 16 vCPUs (AMD EPYC).", "a search for a fragment's poses among spectators with the learned potential PET-MAD (157 atoms): 520 s on 16 vCPUs (AMD EPYC).", "r²SCAN+rVV10 single point on a slab in our DFT code, with a search for lower electronic states, 3 runs (152 to 157 atoms): 156 to 224 s each on 16 vCPUs (AMD EPYC, Intel Xeon).", "optB88-vdW single point on a slab in our DFT code, with a search for lower electronic states, 3 runs (152 to 157 atoms): 41 to 140 s each on 16 vCPUs (AMD EPYC, Intel Xeon).", "RPBE single point on a slab in our DFT code, with a search for lower electronic states, 3 runs (152 to 157 atoms): 31 to 136 s each on 16 vCPUs (AMD EPYC, Intel Xeon).", "rev-vdW-DF2 force constants of an adsorbate by finite differences in our DFT code (157 atoms): 749 s on 16 vCPUs (AMD EPYC)."]}